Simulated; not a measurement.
{"formula": "ZrSnO4", "space_group": "I4_1/a", "property": "lattice thermal conductivity", "of": {"temperature_K": 300}, "method": {"name": "harmonic phonons by finite displacements in r²SCAN", "program": "Our DFT code for the forces and phonopy 4.13 for the interpolation, with our own scripts for the force constants and sums", "known_error": "In our tests of r²SCAN, 11 of 136 crystals with a measured structure had an imaginary mode, and in 7 crystals whose lowest mode was at 20i to 73i cm⁻¹, VASP's lay within 9 cm⁻¹ of it."}, "notes": ["Wavevectors q are in the reciprocal axes of the conventional cell.", "The values leave out spin–orbit coupling.", "The remaining notes are on the crystal's structure and ground state.", "The gap in r²SCAN is typically 20 to 30% too narrow, by our tests."], "caution": "Some of these results are doubtful; see the notes after them.", "values": {"conductivity_W_per_m_K": null}, "structure": {"origin_choice": 2, "cell": {"a": 5.088, "c": 10.625}, "sites": [["Zr", "4a", 0, 0.25, 0.125], ["Sn", "4b", 0, 0.25, 0.625], ["O", "16f", 0.2078, 0.0178, 0.2833]], "relaxed_in": "r²SCAN", "starting_structure": "a calculated one from the Open Quantum Materials Database"}, "ground_state": {"method": "r²SCAN", "program": "our DFT code", "energy_above_hull_meV_per_atom": 82, "magnetic_order": "none"}, "notes_on_the_results": {"notes": ["No conductivity was calculated, since the Boltzmann equation needs every phonon to be real.", "There are imaginary modes at 3 of the 4 wavevectors that were calculated. The lowest calculated mode is 70i cm⁻¹ at the zone-boundary point q = (0, 0, 1). It has 82% of its kinetic energy on O and 13% on Sn, and moves the atoms mostly perpendicular to c. O moves furthest. So the crystal would distort at 0 K, unless zero-point motion prevents it. Heat can make such a structure stable, which harmonic phonons can't show.", "The remaining notes are on the crystal's structure and ground state.", "Another structure of this formula, one from Alexandria in space group Cmmm, lies 41 meV per atom below the crystal."]}, "run_times": {"this_property": ["Our DFT code, r²SCAN single point, 11 runs (12 atoms, 128 k-points): 10 to 28 s each on 4 vCPUs, summing to 3.5 min.", "Our DFT code, r²SCAN single point, 32 runs (24 atoms, 64 k-points): 9 to 17 s each on 16 vCPUs, summing to 6.2 min.", "Our DFT code, r²SCAN DFPT permittivity and Born charges with their ground state (12 atoms, 75 k-points, further k-points of its own for the field's response): 8 s on 16 vCPUs (AMD EPYC).", "phonopy, phonon spectrum and thermal properties from given force constants (12 atoms): 20 s on 4 vCPUs (Intel Xeon).", "phonopy, phonon density of states from given force constants (12 atoms): 8 s on 4 vCPUs (Intel Xeon).", "Together these used 2.0 vCPU-hours."]}}